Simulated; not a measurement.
{"fragment": "Cp", "formula": "C5H5", "covered_by": "Si*, 15 in the cell, or 13.0 a nm²", "abbreviations": {"Cp": "cyclopentadienyl, C5H5"}, "face": "NiSi(111)", "about": "Part of a network of reactions for the thermal atomic layer deposition of NiSi on itself. The slab was cut from the crystal at rev-vdW-DF2's lattice (a = 5.156, b = 3.364, c = 5.600 Å), and is 8.2 Å thick, with its lowest 57% of atoms held and Ni and Si outermost. In rev-vdW-DF2 it had the lowest surface energy, by only 1 to 3%, of 39 endings of 9 low-index faces that aren't polar, each in its smallest cell, at chemical potentials midway between those of the film's equilibria with its two neighbouring solids. In rev-vdW-DF2's tests of this slab with Cl, CO and an adatom, a finer k-mesh than the energies' moved an energy of adsorption by up to 0.01 eV (0.8%), a wider cell (where the site was the same) by 0.009 eV (0.7%), and more held layers by 0.03 eV (2.3%), where the percentages are of those energies' mean size.", "method": "Plane-wave PAW DFT in our DFT code. rev-vdW-DF2 made the structures and vibrations, from starts that learned potentials proposed, and r²SCAN+rVV10, optB88-vdW and RPBE are single points on those structures. optB88-vdW is close kin to rev-vdW-DF2, so their agreement shows little. RPBE has no dispersion, so it binds large fragments too weakly, to the slab and to each other. A star marks what is adsorbed. Energies are electronic, with no zero-point energy unless they say so. PET-MAD ran with D3 dispersion. The slab is Ni42Si48, with its lowest 51 atoms held, in a cell of 1.16 nm² by 27.5 Å, with a dipole correction. Its k-mesh is 2×2 shifted for structures and 3×3 shifted for energies, which are extrapolated from a Gaussian smearing of 0.2 eV. Each energy had a search for lower electronic states. rev-vdW-DF2's also tested for a magnet, and the other methods have spin only where it found one. In a bond or a structure the slab's atoms are marked (s) and the layer's (l), and z is from the slab's highest atom under the layer alone. Atoms count as bonded within 1.22 times the sum of their covalent radii plus 0.1 Å, and hollows of different stacking aren't told apart. Wavenumbers are with the slab held still, so by the reduced mass the stretch of a bond to one of its atoms is too low, by up to about half where that atom is much the lighter. The layer is held still too, so the stretch of a heavy atom's bond to one of its light atoms can be several times too low. The layer serves as the surface. Its atoms stay near their places in the lowest arrangement found in which all touch the slab, and none of the slab's moves by over about 1.8 Å. Each energy is taken against that layer alone. Whatever the equation names is added to the whole layer. Whether such a layer would form, or last at a process's temperature, isn't tested here.", "the_layer_alone_in_rev-vdW-DF2": {"copies_by_their_bonds": {"Si to 2 Si": 6, "Si to 2 Ni and 1 Si": 3, "Si to 1 Ni and 2 Si": 3, "Si to 1 Ni and 1 Si": 3}, "contacts_of_bonding_length_between_copies": {"Si–Si": 21}}, "known_errors": ["Against 9 binding energies of H, O and small molecules on Ru, Rh and Ir, derived from measurements, the mean absolute error was 0.33 eV (29% of the mean size) in rev-vdW-DF2, 0.49 (43%) in r²SCAN+rVV10, 0.33 (29%) in optB88-vdW and 0.29 (25%) in RPBE. In rev-vdW-DF2, all of them were too strong. RPBE's error is mostly that of NH₃ and two alkanes, which it binds too weakly or not at all. In rev-vdW-DF2, 7 differences between them of over 0.2 eV (0.61 on average) were 25% off, and 100% had the right sign. So rev-vdW-DF2 missed our pass mark (0.2 eV and 25%, with differences under 50% off and 85% right in sign). Trends between faces are barely tested. No measured case had a halogen, a precursor or a large ligand, or was on Mo or a compound.", "That check is of clean faces. Among spectators only two values were checked, water's binding among O on Ru and CO's barrier to burning among O on Rh (with 0.44 of a layer, against the measured 0.5), and the mean absolute error was 0.18 eV (20% of the mean size) in rev-vdW-DF2, 0.33 (37%) in r²SCAN+rVV10, 0.18 (21%) in optB88-vdW and 0.27 (30%) in RPBE. These are too few for a pass.", "A lower arrangement may exist. A fragment that is no step's reactant has seldom had such a start.", "Of 161 random states and tops on covered faces, a search twice as long from another seed found one lower by over 0.1 eV for 29 (18%), by 1.12 eV at most, and only a higher one for 25. It found one for 1 of the 2 that had none.", "In 14 random cases with no spin in the narrower cells, VASP's r²SCAN+rVV10 gave the saddles' heights over their two ends within 0.008 eV of this program's on average (1.0% of their mean size), and 0.04 eV at worst."], "search": "The learned potential PET-MAD relaxed 112 starts, and then 96 changes to the lowest. Another learned potential relaxed the lowest again, with more starts. DFT relaxed 3 of the proposed structures.", "reaction": "5 CH4(g) → (Cp)* + 7.5 H2(g)", "its_energy_eV": {"covered": {"rev-vdW-DF2": 5.21, "r²SCAN+rVV10": 5.88, "optB88-vdW": 5.13, "RPBE": 6.79, "range": "1.66 eV, 29% of their mean size (0.75 eV without RPBE)", "signs": "agree"}, "clean": {"rev-vdW-DF2": 4.28, "r²SCAN+rVV10": 4.75, "optB88-vdW": 4.32, "RPBE": 5.93}}, "rise_from_the_clean_face_eV": {"rev-vdW-DF2": 0.93, "r²SCAN+rVV10": 1.13, "optB88-vdW": 0.81, "RPBE": 0.86, "range": "0.32 eV, 34% of their mean size (0.32 eV without RPBE)", "signs": "agree"}, "in_rev-vdW-DF2": {"bonded": "C to 1 Si (×3)", "bonded_on_the_clean_face": "C to 1 Si (×3)", "bonds_to_the_slab_Å": {"C3–Si(l)": [1.97], "C5–Si(l)": [1.93], "C7–Si(l)": [1.96]}, "own_bonds_Å": {"C1–C3": 1.49, "C3–C5": 1.54, "C5–C7": 1.56, "C1–C9": 1.35, "C7–C9": 1.5}, "bader_charge_e": -1.73, "bader_charges_e": {"C1": -0.04, "C3": -0.55, "C5": -0.61, "C7": -0.57, "C9": -0.06}, "work_function_eV": {"the_layer_alone": 4.43, "with_it": 4.09}, "structure_Å": "C1 0.00 0.00 4.50; H2 0.01 -0.93 5.07; C3 1.10 0.43 3.60; H4 2.11 0.28 4.02; C5 0.79 1.91 3.31; H6 1.23 2.54 4.11; C7 -0.76 2.00 3.51; H8 -1.07 3.00 3.86; C9 -1.01 0.89 4.49; H10 -1.95 0.79 5.03; Si(l) 1.28 -0.48 1.87; Si(l) 1.77 2.42 1.73; Si(l) -1.88 1.61 1.95"}, "run_times": ["a search for a fragment's layers with the learned potential PET-MAD (111 atoms): 1,681 s on 16 vCPUs (AMD EPYC).", "anneals by molecular dynamics, and relaxations with a learned potential, and not DFT (105 atoms): 44 s on one shared H100.", "relaxations with a learned potential, and not DFT, 2 runs (105 to 115 atoms): 4 to 37 s each on one shared H100.", "rev-vdW-DF2 relaxation of a slab in our DFT code, 7 runs (105 to 115 atoms): 53 to 704 s each on 16 vCPUs (AMD EPYC, Intel Xeon).", "rev-vdW-DF2 single point on a slab in our DFT code, with a search for lower electronic states, 4 runs (105 to 115 atoms): 46 to 740 s each on 16 vCPUs (AMD EPYC, Intel Xeon).", "a search for a fragment's poses with the learned potential PET-MAD (115 atoms): 749 s on 16 vCPUs (AMD EPYC).", "r²SCAN+rVV10 single point on a slab in our DFT code, with a search for lower electronic states, 2 runs (105 to 115 atoms): 355 to 602 s each on 16 vCPUs (Intel Xeon).", "optB88-vdW single point on a slab in our DFT code, with a search for lower electronic states, 2 runs (105 to 115 atoms): 62 to 111 s each on 16 vCPUs (AMD EPYC, Intel Xeon).", "RPBE single point on a slab in our DFT code, with a search for lower electronic states, 2 runs (105 to 115 atoms): 66 to 71 s each on 16 vCPUs (Intel Xeon).", "rev-vdW-DF2 force constants of an adsorbate by finite differences in our DFT code, 2 runs (115 atoms): 594 to 776 s each on 16 vCPUs (AMD EPYC, Intel Xeon)."]}